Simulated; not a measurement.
{"formula": "BaMn2As2", "space_group": "I4/mmm", "property": "magnetic order and moments", "units": {"net spin moment": "μB per formula unit", "spin moment of Mn": "μB"}, "notes": ["An atom's calculated moment is the spin within a sphere whose radius is about 0.4 of its shortest bond. That isn't what is measured: in an ionic crystal it leaves out part of the ion's spin, a tenth in one test. So no difference from a measured moment is worked out.", "A ground state's magnetic order is among collinear orders.", "A ground state's net spin moment is of the spins alone.", "A ground state's spin moment of Mn is of the spin within an atomic sphere.", "A hybrid's magnetic order is among a few collinear orders from r²SCAN's search.", "The starting structure is a calculated one from the Materials Project, with 5 atoms in the primitive cell.", "The ground states with a U are in PBE+U (U = 3.9 eV on Mn).", "Each ground state has the lowest of a few collinear magnetic orders, which needn't be the real crystal's.", "A method without structure_from relaxed the crystal itself. Its time sums all of its runs on this crystal, with any search of magnetic orders. A method with structure_from starts from that ground state, whose runs its time leaves out, and so does one with relaxed_again_from, which then relaxes the crystal by its own method. Runs on elements and free atoms, which many crystals share, are mostly left out too. Machines differ, so like runs' times can differ severalfold. K-points are counted before symmetry."], "calculated": {"the local density approximation": [{"method": "LDA", "program": "our DFT code", "qualified_as": {"magnetic order": "undecided"}, "values": {"magnetic order": "ferromagnetic", "net spin moment": 3.01, "spin moment of Mn": 1.53}, "vCPU_hours": 0.64, "longest_run": "Our DFT code, LDA single point with band energies (5 atoms, 972 k-points, bands at 210 k-points, spin-polarised): 36 s on 4 vCPUs (AMD EPYC)"}], "GGAs": [{"method": "AM05", "program": "VASP 6.6.1", "qualified_as": {"net spin moment": "in its own antiferromagnetic order"}, "values": {"magnetic order": "antiferromagnetic", "net spin moment": 0.0, "spin moment of Mn": 3.06}}, {"method": "BLYP", "program": "our DFT code", "qualified_as": {"net spin moment": "in its own antiferromagnetic order"}, "values": {"magnetic order": "antiferromagnetic", "net spin moment": 0.0, "spin moment of Mn": 3.48}, "vCPU_hours": 1.3, "longest_run": "Our DFT code, BLYP single point (20 atoms, 98 k-points, spin-polarised, light settings): 36 s on 4 vCPUs (AMD EPYC)"}, {"method": "PBE", "program": "VASP 6.6.1", "qualified_as": {"net spin moment": "in its own antiferromagnetic order"}, "values": {"magnetic order": "antiferromagnetic", "net spin moment": 0.0, "spin moment of Mn": 3.38}}, {"method": "PBE", "program": "our DFT code", "qualified_as": {"net spin moment": "in its own antiferromagnetic order"}, "values": {"magnetic order": "antiferromagnetic", "net spin moment": 0.0, "spin moment of Mn": 3.37}, "vCPU_hours": 0.94, "longest_run": "Our DFT code, PBE relaxation (20 atoms, 98 k-points, spin-polarised, 6 steps): 51 s on 16 vCPUs (AMD EPYC)"}, {"method": "PBEsol", "program": "our DFT code", "qualified_as": {"net spin moment": "in its own antiferromagnetic order"}, "values": {"magnetic order": "antiferromagnetic", "net spin moment": 0.0, "spin moment of Mn": 3.08}, "vCPU_hours": 1.0, "longest_run": "Our DFT code, PBEsol single point (20 atoms, 256 k-points, spin-polarised): 36 s on 16 vCPUs (AMD EPYC)"}, {"method": "PBEsol", "program": "VASP 6.6.1", "qualified_as": {"net spin moment": "in its own antiferromagnetic order"}, "values": {"magnetic order": "antiferromagnetic", "net spin moment": 0.0, "spin moment of Mn": 3.08}}, {"method": "revPBE", "program": "our DFT code", "qualified_as": {"net spin moment": "in its own antiferromagnetic order"}, "values": {"magnetic order": "antiferromagnetic", "net spin moment": 0.0, "spin moment of Mn": 3.54}, "vCPU_hours": 1.3, "longest_run": "Our DFT code, revPBE relaxation (20 atoms, 120 k-points, spin-polarised, 6 steps): 84 s on 16 vCPUs (Intel Xeon)"}, {"method": "RPBE", "program": "our DFT code", "qualified_as": {"net spin moment": "in its own antiferromagnetic order"}, "values": {"magnetic order": "antiferromagnetic", "net spin moment": 0.0, "spin moment of Mn": 3.59}, "vCPU_hours": 1.4, "longest_run": "Our DFT code, RPBE relaxation (20 atoms, 50 k-points, spin-polarised, 7 steps): 38 s on 16 vCPUs (Intel Xeon)"}], "GGAs with dispersion forces": [{"method": "BEEF-vdW", "program": "VASP 6.6.1", "qualified_as": {"net spin moment": "in its own antiferromagnetic order"}, "values": {"magnetic order": "antiferromagnetic", "net spin moment": 0.0, "spin moment of Mn": 3.65}}, {"method": "optB86b-vdW", "program": "VASP 6.6.1", "qualified_as": {"net spin moment": "in its own antiferromagnetic order"}, "values": {"magnetic order": "antiferromagnetic", "net spin moment": 0.0, "spin moment of Mn": 3.28}}, {"method": "optB88-vdW", "program": "VASP 6.6.1", "qualified_as": {"net spin moment": "in its own antiferromagnetic order"}, "values": {"magnetic order": "antiferromagnetic", "net spin moment": 0.0, "spin moment of Mn": 3.34}}, {"method": "PBE+D3", "program": "our DFT code", "qualified_as": {"net spin moment": "in its own antiferromagnetic order"}, "values": {"magnetic order": "antiferromagnetic", "net spin moment": 0.0, "spin moment of Mn": 3.23}, "vCPU_hours": 0.94, "longest_run": "Our DFT code, PBE+D3 single point with band energies (5 atoms, 1,024 k-points, bands at 185 k-points, spin-polarised): 40 s on 4 vCPUs (AMD EPYC)"}, {"method": "rev-vdW-DF2", "program": "VASP 6.6.1", "qualified_as": {"net spin moment": "in its own antiferromagnetic order"}, "values": {"magnetic order": "antiferromagnetic", "net spin moment": 0.0, "spin moment of Mn": 3.26}}, {"method": "revPBE+D3", "program": "our DFT code", "qualified_as": {"net spin moment": "in its own antiferromagnetic order"}, "values": {"magnetic order": "antiferromagnetic", "net spin moment": 0.0, "spin moment of Mn": 3.29}, "vCPU_hours": 1.0, "longest_run": "Our DFT code, revPBE+D3 single point with band energies (5 atoms, 864 k-points, bands at 628 k-points, spin-polarised): 53 s on 16 vCPUs (AMD EPYC)"}, {"method": "rVV10", "program": "VASP 6.6.1", "qualified_as": {"net spin moment": "in its own antiferromagnetic order"}, "values": {"magnetic order": "antiferromagnetic", "net spin moment": 0.0, "spin moment of Mn": 3.29}}, {"method": "vdW-DF-cx", "program": "VASP 6.6.1", "qualified_as": {"net spin moment": "in its own antiferromagnetic order"}, "values": {"magnetic order": "antiferromagnetic", "net spin moment": 0.0, "spin moment of Mn": 3.23}}, {"method": "vdW-DF2", "program": "VASP 6.6.1", "qualified_as": {"net spin moment": "in its own antiferromagnetic order"}, "values": {"magnetic order": "antiferromagnetic", "net spin moment": 0.0, "spin moment of Mn": 3.54}}, {"method": "vdW-DF3-opt2", "program": "VASP 6.6.1", "qualified_as": {"net spin moment": "in its own antiferromagnetic order"}, "values": {"magnetic order": "antiferromagnetic", "net spin moment": 0.0, "spin moment of Mn": 3.22}}], "meta-GGAs": [{"method": "LAK", "program": "VASP 6.6.1", "qualified_as": {"net spin moment": "in its own antiferromagnetic order"}, "values": {"magnetic order": "antiferromagnetic", "net spin moment": 0.0, "spin moment of Mn": 4.08}}, {"method": "MS2", "program": "VASP 6.6.1", "qualified_as": {"net spin moment": "in its own antiferromagnetic order"}, "values": {"magnetic order": "antiferromagnetic", "net spin moment": 0.0, "spin moment of Mn": 3.72}}, {"method": "revTPSS", "program": "VASP 6.6.1", "qualified_as": {"net spin moment": "in its own antiferromagnetic order"}, "values": {"magnetic order": "antiferromagnetic", "net spin moment": 0.0, "spin moment of Mn": 3.45}}, {"method": "r²SCAN", "program": "our DFT code", "qualified_as": {"net spin moment": "in its own antiferromagnetic order"}, "values": {"magnetic order": "antiferromagnetic", "net spin moment": 0.0, "spin moment of Mn": 3.94}, "vCPU_hours": 0.35, "longest_run": "Our DFT code, r²SCAN single point with band energies (5 atoms, 400 k-points, bands at 112 k-points, spin-polarised): 33 s on 4 vCPUs (AMD EPYC)"}, {"method": "r²SCAN", "program": "VASP 6.6.1", "qualified_as": {"net spin moment": "in its own antiferromagnetic order"}, "values": {"magnetic order": "antiferromagnetic", "net spin moment": 0.0, "spin moment of Mn": 3.94}}, {"method": "r²SCAN", "program": "ABINIT 10.8.3", "qualified_as": {"net spin moment": "in its own antiferromagnetic order"}, "values": {"magnetic order": "antiferromagnetic", "net spin moment": 0.0, "spin moment of Mn": 3.94}}, {"method": "r²SCAN+D3", "program": "our DFT code", "qualified_as": {"net spin moment": "in its own antiferromagnetic order"}, "values": {"magnetic order": "antiferromagnetic", "net spin moment": 0.0, "spin moment of Mn": 3.9}, "vCPU_hours": 0.47, "longest_run": "Our DFT code, r²SCAN+D3 single point with band energies (5 atoms, 400 k-points, bands at 112 k-points, spin-polarised): 49 s on 4 vCPUs (AMD EPYC)"}, {"method": "r²SCAN+D4", "program": "our DFT code", "qualified_as": {"net spin moment": "in its own antiferromagnetic order"}, "values": {"magnetic order": "antiferromagnetic", "net spin moment": 0.0, "spin moment of Mn": 3.92}, "vCPU_hours": 0.4, "longest_run": "Our DFT code, r²SCAN+D4 single point with band energies (5 atoms, 400 k-points, bands at 112 k-points, spin-polarised): 36 s on 4 vCPUs (AMD EPYC)"}, {"method": "r²SCAN+rVV10", "program": "our DFT code", "qualified_as": {"net spin moment": "in its own antiferromagnetic order"}, "values": {"magnetic order": "antiferromagnetic", "net spin moment": 0.0, "spin moment of Mn": 3.9}, "vCPU_hours": 0.6, "longest_run": "Our DFT code, r²SCAN+rVV10 relaxation (5 atoms, 147 k-points, spin-polarised, 6 steps): 32 s on 4 vCPUs (AMD EPYC)"}, {"method": "SCAN", "program": "VASP 6.6.1", "qualified_as": {"net spin moment": "in its own antiferromagnetic order"}, "values": {"magnetic order": "antiferromagnetic", "net spin moment": 0.0, "spin moment of Mn": 3.87}}], "functionals with a Hubbard U": [{"method": "PBE+U", "program": "our DFT code", "qualified_as": {"net spin moment": "in its own antiferromagnetic order"}, "values": {"magnetic order": "antiferromagnetic", "net spin moment": 0.0, "spin moment of Mn": 4.33}, "vCPU_hours": 0.32, "longest_run": "Our DFT code, PBE+U single point with band energies (5 atoms, 288 k-points, bands at 112 k-points, spin-polarised): 41 s on 4 vCPUs (AMD EPYC)"}, {"method": "PBEsol with its own U and V", "program": "our DFT code", "structure_from": "r²SCAN", "calculation": "linear response for U and V", "magnetic_order_of_its_ground_state": "antiferromagnetic", "values": {"spin moment of Mn": 4.27}, "vCPU_hours": 0.23, "longest_run": "Our DFT code, PBEsol+U+V self-consistent Hubbard parameters by DFPT with ground states and bands (5 atoms, 3×3×3 k-mesh, 3×3×3 q-mesh, spin-polarised): 3.4 min on 4 vCPUs (AMD EPYC)"}, {"method": "r²SCAN with its own U and V", "program": "our DFT code", "structure_from": "r²SCAN", "calculation": "linear response for U and V in r²SCAN", "magnetic_order_of_its_ground_state": "antiferromagnetic", "values": {"spin moment of Mn": 4.39}, "vCPU_hours": 6.5, "longest_run": "Our DFT code, r²SCAN+U+V self-consistent Hubbard parameters by finite-difference linear response in the cell and a supercell, with ground states and bands (40 atoms, 2×2×2 k-mesh, spin-polarised): 24 min on 16 vCPUs (Intel Xeon)"}], "hybrid functionals": [{"method": "B3LYP", "program": "our DFT code", "qualified_as": {"magnetic order": "its energy against the other sort of order wasn't established", "net spin moment": "in its own antiferromagnetic order"}, "values": {"magnetic order": "antiferromagnetic", "net spin moment": 0.0, "spin moment of Mn": 4.17}, "vCPU_hours": 3.1, "longest_run": "Our DFT code, B3LYP relaxation (5 atoms, 75 k-points, spin-polarised, 4 steps): 3.6 min on 16 vCPUs (Intel Xeon)"}, {"method": "HSE06", "program": "our DFT code", "qualified_as": {"magnetic order": "its energy against the other sort of order wasn't established", "net spin moment": "in its own antiferromagnetic order"}, "values": {"magnetic order": "antiferromagnetic", "net spin moment": 0.0, "spin moment of Mn": 4.24}, "vCPU_hours": 2.7, "longest_run": "Our DFT code, HSE06 relaxation (5 atoms, 75 k-points, spin-polarised, 5 steps): 1.8 min on 16 vCPUs (Intel Xeon)"}, {"method": "HSE06+D3", "program": "our DFT code", "qualified_as": {"magnetic order": "its energy against the other sort of order wasn't established", "net spin moment": "in its own antiferromagnetic order"}, "values": {"magnetic order": "antiferromagnetic", "net spin moment": 0.0, "spin moment of Mn": 4.17}, "vCPU_hours": 2.5, "longest_run": "Our DFT code, HSE06+D3 relaxation (5 atoms, 75 k-points, spin-polarised, 4 steps): 1.7 min on 16 vCPUs (AMD EPYC)"}, {"method": "HSEsol", "program": "our DFT code", "qualified_as": {"magnetic order": "its energy against the other sort of order wasn't established", "net spin moment": "in its own antiferromagnetic order"}, "values": {"magnetic order": "antiferromagnetic", "net spin moment": 0.0, "spin moment of Mn": 4.17}, "vCPU_hours": 4.3, "longest_run": "Our DFT code, HSEsol relaxation (5 atoms, 75 k-points, spin-polarised, 6 steps): 5.1 min on 16 vCPUs (Intel Xeon)"}, {"method": "PBE0", "program": "our DFT code", "qualified_as": {"magnetic order": "its energy against the other sort of order wasn't established", "net spin moment": "in its own antiferromagnetic order"}, "values": {"magnetic order": "antiferromagnetic", "net spin moment": 0.0, "spin moment of Mn": 4.24}, "vCPU_hours": 3.0, "longest_run": "Our DFT code, PBE0 relaxation (5 atoms, 75 k-points, spin-polarised, 4 steps): 2.5 min on 16 vCPUs (AMD EPYC)"}, {"method": "r²SCAN0", "program": "our DFT code", "qualified_as": {"net spin moment": "in its own antiferromagnetic order"}, "values": {"magnetic order": "antiferromagnetic", "net spin moment": 0.0, "spin moment of Mn": 4.36}, "vCPU_hours": 2.7, "longest_run": "Our DFT code, r²SCAN0 single point (5 atoms, 75 k-points, spin-polarised): 82 s on 16 vCPUs (AMD EPYC)"}, {"method": "r²SCANh", "program": "our DFT code", "qualified_as": {"magnetic order": "its energy against the other sort of order wasn't established", "net spin moment": "in its own antiferromagnetic order"}, "values": {"magnetic order": "antiferromagnetic", "net spin moment": 0.0, "spin moment of Mn": 4.16}, "vCPU_hours": 3.3, "longest_run": "Our DFT code, r²SCANh relaxation (5 atoms, 75 k-points, spin-polarised, 4 steps): 2.7 min on 16 vCPUs (AMD EPYC)"}]}, "without_a_value": [{"methods": ["r²SCAN-L in VASP"], "why": "Our set-up doesn't run it."}, {"methods": ["OFR2 in VASP"], "why": "Our set-up doesn't run it."}]}